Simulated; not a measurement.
{"formula": "PuPd2Si2", "space_group": "I4/mmm", "property": "relaxed structure and formation energy", "method": {"name": "r²SCAN", "program": "dft", "known_error": "On compounds of Pa to Cm in our tests, with or without rVV10, it missed over 50 measured formation enthalpies by 0.07 to 0.08 eV per atom and 147 volumes by 2.2% on average."}, "notes": ["A learned potential took the relaxation's first steps, and DFT finished it. No distortion of lower symmetry was looked for, except any that an order of spins or orbitals brings, so the crystal may be unstable against one.", "The values with spin–orbit coupling rest on a further run, with no atom moved and the spins started along c. All the others leave it out. With Pa to Cm we haven't tested the coupling's effect on the formation energy against measurement, and it can differ much between functionals and between programs.", "The hull is built from a list of measured and predicted phases of these elements, in the same method. Most of those were relaxed by a learned potential and then loosely by DFT, which in a few left the potential's cell as it was.", "In our tests the cohesive energies of 22 transition metals missed by 0.4 eV per atom on average, and a compound carries its elements' errors in proportion.", "In our tests the cohesive energies of Th to Cm missed by up to 1 eV per atom.", "The density takes Pu's mass number as 244.", "The states at the Fermi level are averaged over about 0.1 eV.", "A partly filled 5f shell has several states in r²SCAN, and a calculation can end in one that is up to 0.1 eV per atom above the lowest, with another gap and another ranking of the magnetic orders. In our tests, r²SCAN's volumes for metals with moments on plutonium ran from 6% too small to 10% too large.", "The moments on plutonium are the spins alone, without the orbital moment, which opposes the spin and is usually as large or larger. The real moments on plutonium, and their order, may be quite different, and in many such metals they vanish. With five 5f electrons plutonium's real moment is about 1 μB at most, and with six it is zero, so a larger spin here doesn't mean a larger real moment.", "Plutonium has no stable isotope, so this crystal is radioactive.", "DFT can miss strong correlation in the 5f bands of plutonium, so the real states at the Fermi level may be quite different.", "r²SCAN can give a metal moments that are too large, or that the real one lacks, and can choose the wrong order."], "caution": "Some of these results are doubtful; see the notes after them.", "structure": {"cell": {"a": 4.138, "c": 10.077}, "sites": [["Pu", "2a", 0, 0, 0], ["Pd", "4d", 0, 0.5, 0.25], ["Si", "4e", 0, 0, 0.3843]], "relaxed_in": "r²SCAN", "before_relaxation": {"source": "a calculated one from the Materials Project", "space_group": "I4/mmm", "cell": {"a": 4.135, "c": 10.067}, "sites": [["Pu", "2a", 0, 0, 0], ["Pd", "4d", 0, 0.5, 0.25], ["Si", "4e", 0, 0, 0.3843]]}}, "values": {"formation_energy_eV_per_atom": -0.836, "energy_above_hull_meV_per_atom": 0, "cohesive_energy_eV_per_atom": 4.99, "band_gap_eV": 0.0, "states_at_fermi_level_per_eV_per_atom": 0.85, "unenhanced_sommerfeld_coefficient_mJ_per_K2_per_mol_of_atoms": 2.0, "density_g_per_cm3": 9.87, "volume_Å3_per_atom": 17.26, "magnetic_order": "antiferromagnetic", "kind_of_order_is_decided_in_this_method": true, "net_moment_μB_per_formula_unit": 0.0, "formation_energy_with_spin_orbit_eV_per_atom": -0.831, "band_gap_with_spin_orbit_eV": 0.0, "states_at_fermi_level_with_spin_orbit_per_eV_per_atom": 0.67, "dimensions_of_bonding": 3, "is_polar": false, "nearest_neighbours_Å": {"Si–Si": 2.33, "Pd–Si": 2.47, "Pu–Si": 3.15}, "neighbours": {"Pu": "8 Si at 3.15 Å and 8 Pd at 3.26 Å", "Pd": "4 Si at 2.47 Å, 4 Pd at 2.93 Å and 4 Pu at 3.26 Å", "Si": "1 Si at 2.33 Å, 4 Pd at 2.47 Å and 4 Pu at 3.15 Å"}, "lowest_mixture_of_other_formulas": [{"formula": "PuPdSi2", "space_group": "Pnma", "share_of_atoms": 0.659, "formation_energy_eV_per_atom": -0.798, "structure_is_from": "Alexandria"}, {"formula": "Pu3Pd20Si6", "space_group": "Fm-3m", "share_of_atoms": 0.341, "formation_energy_eV_per_atom": -0.739, "structure_is_by_analogy": true}], "energy_above_that_mixture_meV_per_atom": -58}, "notes_on_the_results": {"notes": ["The formation energy is relative to distorted δ-Pu (not its usual form, antiferromagnetic in r²SCAN, unlike the real metal), fcc Pd (ferromagnetic in r²SCAN, unlike the real metal; the moments lower that metal by about 10 meV per Pd atom) and diamond Si.", "Learned potentials relaxed some other structures of this formula and put them higher, and DFT didn't calculate them. The nearest is in space group P4/nmm, and is estimated to lie about 90 meV per atom higher.", "The relaxed crystal is itself among the listed phases, one from the Materials Project, and the Materials Project or the COD lists a sample in its space group.", "In its magnetic order, a distortion strains the crystal by up to 0.3% and shifts atoms by up to 0.03 Å, which is averaged out in the structure that is given.", "Spin–orbit coupling's change in the states at the Fermi level is so large that it may come from a sharp peak in the density of states, and is then unreliable."]}, "run_times": {"relaxation_and_ground_state": ["r²SCAN single point, 8 runs (spin-polarised): from 9 s (5 atoms, 392 k-points, light settings) to 39 s (10 atoms, 216 k-points, light settings) on 4 vCPUs (AMD EPYC), summing to 2.4 min.", "r²SCAN single point, 4 runs (10 atoms, spin-polarised): from 20 s (256 k-points, light settings) to 56 s (480 k-points) on 16 vCPUs (AMD EPYC), summing to 2.5 min.", "r²SCAN relaxation (5 atoms, 512 k-points, spin-polarised, 6 steps): 70 s on 4 vCPUs (AMD EPYC).", "r²SCAN relaxation, 2 runs (10 atoms, 240 k-points, spin-polarised): 70 s (4 steps) and 1.7 min (7 steps) on 16 vCPUs (AMD EPYC).", "r²SCAN single point with band energies (10 atoms, 480 k-points, bands at 420 k-points, spin-polarised): 54 s on 16 vCPUs (AMD EPYC).", "r²SCAN single point with density of states (10 atoms, 147 k-points, 1,176-point k-mesh for the density of states, spin-polarised): 52 s on 16 vCPUs (AMD EPYC).", "r²SCAN+SOC single point with density of states (10 atoms, 147 k-points, 1,176-point k-mesh for the density of states): 3.6 min on 16 vCPUs (AMD EPYC).", "Together these used 3.1 vCPU-hours."]}}